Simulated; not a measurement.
{"formula": "SiO2", "space_group": "C2/c", "property": "refractive index and optical absorption", "method": {"name": "r²SCAN by independent particles, moved to HSE06's gap, without excitons, local fields, phonons or spin–orbit coupling", "program": "dft", "known_error": "In our tests on 54 crystals with direct gaps over 1.2 eV, it missed the refractive index measured below the gap by 3% on average, while Abbe numbers were about a quarter too high, and absorption near the edge was often only half the measured."}, "notes": ["The onsets share the error of HSE06's gap. In our tests on 19 crystals other than halides to which it gave over 6 eV, HSE06 missed the measured gap, mostly an edge of absorption, by 0.65 eV on average, and was usually too narrow.", "The remaining notes are on the crystal's structure and ground state.", "A real form can lie above another if it is made at high pressure or temperature. DFT can also misrank two forms, as r²SCAN puts rutile above anatase, and hcp Co above bcc.", "The gap in r²SCAN is typically 20 to 30% too narrow, by our tests."], "caution": "The crystal's structure or ground state is in some doubt; see the notes after the results.", "values": {"refractive_index_at_long_wavelengths": 1.43, "electronic_permittivity": 2.05, "refractive_index_at_589_nm": 1.44, "birefringence_at_long_wavelengths": 0.002, "birefringence_at_589_nm": 0.002, "abbe_number": 89, "onset_of_direct_absorption_at_1_per_μm_eV": 9.12, "onset_above_band_gap_eV": 1.64, "onset_of_direct_absorption_at_10_per_μm_eV": 9.56, "direct_absorption_at_589_nm_per_μm": 0, "efficiency_of_an_ideal_solar_cell_0.5_μm_thick_by_direct_absorption_percent": 0.0}, "measured": ["Measured on SiO2 (phase not stated): electronic permittivity 2.3 (from n squared).", "Measured on SiO2 (amorphous): electronic permittivity 2.25.", "Measured on SiO2 (α-quartz, P3121): electronic permittivity 2.4.", "Measured on SiO2 (amorphous): refractive index 1.458 (fibre core).", "Measured on SiO2 (quartz, P3121): refractive index 1.5 (mean value).", "Measured on SiO2 (amorphous): refractive index 1.46 (infrared).", "Measured on SiO2 (quartz, P3121): size of the birefringence 0.00906 (single crystal, at 632.8 nm).", "Measured on SiO2 (quartz, P3121): size of the birefringence 0.009 (approximate value).", "Measured on SiO2 (quartz, P3121): size of the birefringence 0.0091 (single crystal, at 589 nm, positive uniaxial)."], "structure": {"cell": {"a": 13.871, "b": 4.958, "c": 17.311, "beta": 106.3}, "sites": [["Si", "8f", 0.0203, 0.086, 0.0922], ["Si", "8f", 0.0572, 0.4323, 0.8391], ["Si", "8f", 0.2407, 0.2089, 0.1956], ["O", "4a", 0, 0, 0], ["O", "4e", 0, 0.4567, 0.25], ["O", "8f", 0.0005, 0.1658, 0.6446], ["O", "8f", 0.0537, 0.3337, 0.4031], ["O", "8f", 0.1351, 0.1811, 0.1277], ["O", "8f", 0.1724, 0.3631, 0.846], ["O", "8f", 0.2456, 0.0155, 0.2717]], "relaxed_in": "r²SCAN", "starting_structure": "a measured one from the Crystallography Open Database"}, "ground_state": {"method": "r²SCAN", "program": "dft", "energy_above_hull_meV_per_atom": 12, "magnetic_order": "none"}, "notes_on_the_results": {"notes": ["Every transition is moved up by 1.09 eV, which makes the least direct gap 7.69 eV, as in HSE06. The band gap in HSE06 is 7.48 eV, and without phonons nothing is absorbed between the two.", "The transition across r²SCAN's least direct gap, at Γ, is forbidden or nearly so: its Kane energy 2|p|²/m is under 0.01 eV. The first transition at that point whose mean Kane energy is 1 eV or more lies 1.48 eV higher.", "Direct absorption that is under 1 per μm, but can still matter in a thick piece, begins at the least direct gap of 7.69 eV.", "Some polarisation reaches 1 per μm at 9.06 eV, and at 9.15 eV all of them do, a spread of 0.09 eV. The first polarisation lies at 3° from c and the last at 47° from c, 44° apart.", "Up to 15 eV, the mean ε₂, smoothed by 0.1 eV, has a peak of 2.5 at 12.1 eV.", "The remaining notes are on the crystal's structure and ground state.", "The crystal's relaxation began in space group P2_1/c with 72 atoms in the primitive cell, and ended within 0.03 Å of the higher symmetry of space group C2/c.", "The crystal lies 12 meV per atom above another structure of this formula, a measured one (COD 9005017) in space group P3_221."]}, "run_times": {"this_property": ["HSE06 single point with band energies (36 atoms, 12 k-points, bands at 3 k-points): 34 s on 16 vCPUs (Intel Xeon).", "r²SCAN single point with independent-particle optics (36 atoms, 36 k-points, 230 bands, k·p interpolation between the k-points): 23 s on 16 vCPUs (AMD EPYC).", "r²SCAN single point with independent-particle optics (36 atoms, 36 k-points, 1 k-point for the optics, 86 empty bands): 20 s on 16 vCPUs (Intel Xeon).", "Together these used 21 vCPU-minutes."]}}